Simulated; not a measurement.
{"formula": "RuPd12Pt3", "space_group": "P4/mmm", "property": "plasma frequency and Fermi velocity", "method": {"name": "r²SCAN", "program": "The DFT code and BoltzTraP2 26.3.1", "known_error": "In our tests on 28 metals, its plasma frequencies missed the measured ones by 13% in the median and were mostly too high, most of all in the magnets Fe and FeSn, at 1.7 and 2.6 times the measured."}, "notes": ["The sums over the Fermi surface are at 300 K, without spin–orbit coupling. The plasma frequency is Drude's, unscreened. All electrons are taken to have one mean free path λ, which isn't calculated. Correlations that make electrons heavier are left out.", "These are the figures of the magnetic order that is given, and can change much with that order.", "The remaining notes are on the crystal's structure and ground state.", "The magnetic orders were compared without spin–orbit coupling, which is strong on Ru, and can change which is lowest.", "r²SCAN can give a metal moments that are too large, or that the real one lacks, and can choose the wrong order."], "caution": "Some of these results are doubtful; see the notes after them.", "structure": {"cell": {"a": 3.919, "c": 15.627}, "sites": [["Ru", "1a", 0, 0, 0], ["Pd", "1c", 0.5, 0.5, 0], ["Pd", "1d", 0.5, 0.5, 0.5], ["Pd", "2h", 0.5, 0.5, 0.2484], ["Pd", "4i", 0, 0.5, 0.1224], ["Pd", "4i", 0, 0.5, 0.3751], ["Pt", "1b", 0, 0, 0.5], ["Pt", "2g", 0, 0, 0.2508]], "relaxed_in": "r²SCAN", "starting_structure": "a calculated one from the Alexandria database"}, "values": {"plasma_frequency_eV": 5.15, "rms_fermi_velocity_1e5_m_per_s": 3.48, "resistivity_times_mean_free_path_1e-16_ohm_m2": 8.49, "lowest_plasma_frequency_eV": 4.68, "highest_plasma_frequency_eV": 5.38, "resistivity_times_mean_free_path_along_best_axis_1e-16_ohm_m2": 7.83, "resistivity_times_mean_free_path_along_worst_axis_1e-16_ohm_m2": 10.2, "spin_polarisation_of_current_percent": 33}, "ground_state": {"method": "r²SCAN", "program": "dft", "energy_above_hull_meV_per_atom": 40, "magnetic_order": "ferromagnetic"}, "notes_on_the_results": {"notes": ["The plasma frequency is 5.38 eV in the ab plane and 4.68 along c, with a root mean square of 5.15.", "The resistivity times λ is 7.83 × 10⁻¹⁶ Ω m² in the ab plane and 10.2 along c, with a harmonic mean of 8.49.", "The mean plasma frequency is 4.20 eV for the majority spin and 2.99 eV for the minority spin, which add in squares. In these sums the two spins have 0.36 and 0.89 states per eV and atom, with root-mean-square velocities of 5.27 and 2.40 × 10⁵ m/s. With one relaxation time, the current's spin polarisation is 33%, in favour of the majority spin.", "A check of the slopes at some points suggests that the interpolation makes the plasma frequency about 3% too low."]}, "run_times": {"this_property": ["r²SCAN single point with band energies, 82 runs (16 atoms, 1,152 k-points, spin-polarised): from 60 s (bands at 44 k-points) to 3.3 min (bands at 252 k-points) on 16 vCPUs (Intel Xeon), summing to 2.6 h.", "BoltzTraP2, band interpolation and Boltzmann transport, 5 runs (16 atoms): from 10 s (39 bands, 44 irreducible k-points) to 37 s (42 bands, 1,467 irreducible k-points) on 4 vCPUs (AMD EPYC), summing to 1.7 min.", "BoltzTraP2, band interpolation and Boltzmann transport, 2 runs (16 atoms): 1.8 min (41 bands, 3,876 irreducible k-points) and 9.0 min (42 bands, 10,584 irreducible k-points) on 32 vCPUs.", "Together these used 47 vCPU-hours."]}}